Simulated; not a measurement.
{"formula": "Ti4RuAg", "space_group": "P4/mmm", "property": "Mössbauer parameters", "of": {"nucleus": "99Ru"}, "method": {"name": "r²SCAN", "program": "dft", "known_error": "In our tests its isomer shifts missed 11 measured ones by 0.06 mm/s on average, of a range of 1.9."}, "notes": ["The parameters are for atoms at rest. Velocities are for the γ ray of 89.4 keV. The coupling is eQVzz, for the excited level's tabulated quadrupole moment Q of +231 mb (Stone, IAEA, INDC(NDS)-0833, 2021).", "The isomer shift is against Ru metal, from the density at the nucleus by a straight line that is fitted to the measured shifts of 11 sites. Four of those are complex ions, which we calculated in salts of our own choice. We haven't compared this nucleus's calculated couplings with measured ones."], "structure": {"cell": {"a": 3.026, "c": 10.619}, "sites": [["Ti", "2g", 0, 0, 0.316], ["Ti", "2h", 0.5, 0.5, 0.1449], ["Ru", "1a", 0, 0, 0], ["Ag", "1d", 0.5, 0.5, 0.5]], "relaxed_in": "r²SCAN", "starting_structure": "a calculated one, made by putting other elements into a structure from the Materials Project or the Crystallography Open Database and relaxing it with the learned potential PET-OMat"}, "values": {"sites": {"Ru": {"isomer_shift_mm_per_s": 0.08, "quadrupole_coupling_mm_per_s": 0.17, "Vzz_1e21_V_per_m2": 2.19, "asymmetry": 0, "Vzz_axis": "along c"}}}, "ground_state": {"method": "r²SCAN", "program": "dft", "energy_above_hull_meV_per_atom": 15, "magnetic_order": "none"}, "notes_on_the_results": {"notes": ["By Löwdin's projections, Ru's d orbitals hold 7.48 electrons, and dxy + dx²−y² − (dxz + dyz)/2 − dz² is +0.03, with z along the axis of Vzz. These counts move charge from anions to cations, so they compare only between sites with like neighbours, and to about 0.03 electron. A positive imbalance makes Vzz more positive, but uneven p orbitals, which aren't counted, often outweigh it."]}, "run_times": {"this_property": ["r²SCAN single point with electric field gradients (6 atoms, 3,920 k-points): 12 s on 16 vCPUs (AMD EPYC).", "r²SCAN single point with electric field gradients (6 atoms, 1,800 k-points): 16 s on 4 vCPUs (AMD EPYC).", "r²SCAN single point (6 atoms, 864 k-points): 18 s on 4 vCPUs (AMD EPYC).", "Together these used 5.5 vCPU-minutes."]}}